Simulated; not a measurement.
{"step": "O–H → H on another O, sought towards the channel's middle, in a cell of charge +1", "site": "one of the stack's own O atoms", "place": "2.8 Å into the amorphous InGaZnO₄ from interface 2, amorphous InGaZnO₄ over amorphous HfO₂", "stack": "amorphous HfO₂ on amorphous InGaZnO₄", "series": ["a proton's hop in amorphous InGaZnO₄, towards the channel's middle, in a stack of amorphous HfO₂ on amorphous InGaZnO₄, by its depth at interface 2, amorphous InGaZnO₄ over amorphous HfO₂"], "model": "The clean cell has 260 atoms and is 11.0 × 11.0 Å in the plane. It repeats 14 Å of amorphous InGaZnO₄ and 12 Å of amorphous HfO₂, with no vacuum. The periodic stack has 14 Å of amorphous InGaZnO₄ and 12 Å of amorphous HfO₂, with two abrupt interfaces and no hydrogen. Both glasses were melted and quenched together, with walls to keep their cations from mixing, on the learned potential NEP89, and then annealed on the learned potential PET-MAD, while a restraint kept the layers from polarising along the normal. This one was chosen from 8 that r²SCAN relaxed, by their energies, gaps, built-in fields and odd coordinations. r²SCAN aged it by keeping whichever of 280 local disturbances lowered it, and relaxed its atoms and its period at a fixed area. It is one model of many possible local structures.", "method": "Plane-wave PAW DFT in our DFT code, with waves that fade out about a cutoff of 510 eV and end at 561, the one k-point (¼, ¼, ¼) and 0.01 eV of Gaussian smearing. A model of springs sketched routes for this step, with its possible partners and the sides from which they meet. A learned potential followed those, and proposed 2 routes. The meta-GGA r²SCAN took a single point at each one's top, and relaxed the ends of each, with all atoms free in a fixed lattice. It ran a climbing-image nudged elastic band of five inner images on 1 of them. The screened hybrid HSE06 then relaxed that route's ends and band again. The values in the double range-separated hybrid HISS are single points on HSE06's structures. A charge's periodic images are removed by this study's own solution of Komsa and Pasquarello's model for layered dielectrics. A band edge is the bulk's in the same functional, lined up by the potential in its layer. Every functional's start, top and end were solved with a search for lower electronic states. This is one step at one site of one model, and another mechanism can be lower. The energies have no vibrations, tunnelling or temperature.", "known_errors": "Against 10 measured activation energies of H₂'s reaction with dangling bonds and of the H's loss, with zero-point terms, HSE06 was 0.35 eV off on average (16% of their size). That missed our marks, but beat predicting no change between like cases. The others' mean misses were: HISS 0.36 eV (17%), r²SCAN 0.39 eV (18%). At the Si and Ge of a channel, its barriers counted from H₂ in the gas were on average 0.33 eV too low (21%), and its energies to free an H atom 0.48 eV too high (18%). Some of the measured barriers count from H₂ dissolved in the oxide, which could move that first error by 0.1 eV (6%) either way. Those are all in Si, SiGe, SiC or SiO₂, and no other material's, passivant's or step's energy was checked. In 162 cases drawn at random, a wider search from another seed found a top over 0.1 eV lower in r²SCAN for 11, by up to 1.05 eV (65% of its barrier). In 124 cases, VASP's r²SCAN barrier on the same structures differed by 0.01 eV on average (0.9%).", "notes": ["The two paths differ in whether In39–O204 and Zn52–O96 change, so some of the functionals' spread may come from that."], "conventions": "The reaction energy is the end's less the start's. Each is this route's own local minimum, with the reactants or the products side by side, and their lowest form can lie well under it. Atoms keep their numbers in the clean stack, but for added ones and the site's own H, which follow those, and z runs across the layers. Each near atom is given in one periodic image, so a bond may cross the cell's edge. An IAO charge is an atom's charge in our DFT code's intrinsic atomic orbitals. This thin cell's gap is wider than the bulk's, so it can hold a carrier on atoms that it would leave in a thick layer.", "bonds_in_HSE06": {"broken": ["Zn54–O96", "O234–H261"], "formed": ["In39–O204", "Zn52–O96", "Zn54–O234", "O118–H261"]}, "barrier_eV": {"HSE06": 0.52, "HISS": 0.56, "r²SCAN": 0.54}, "reverse_barrier_eV": {"HSE06": 0.18, "HISS": 0.23, "r²SCAN": 0.18}, "reaction_energy_eV": {"HSE06": 0.33, "HISS": 0.33, "r²SCAN": 0.36}, "agreement_of_the_functionals": {"spread_of_the_barrier": "0.04 eV, or 8% of HSE06's barrier", "all_give_the_reaction_energy_one_sign": true}, "paths": {"HSE06": {"distance_along_it_angstrom": [0.0, 0.44, 0.86, 1.36, 1.77, 2.2, 2.57], "uncorrected_energy_eV": [0.0, 0.03, 0.13, 0.23, 0.53, 0.37, 0.34], "lengths_angstrom": {"In39–O204": [2.81, 2.62, 2.53, 2.45, 2.46, 2.46, 2.45], "Zn52–O96": [2.42, 2.36, 2.23, 2.13, 2.11, 2.1, 2.11], "Zn54–O96": [2.05, 2.09, 2.32, 2.79, 2.89, 2.96, 3.02], "Zn54–O234": [2.87, 2.76, 2.44, 2.15, 2.1, 2.09, 2.07], "O118–H261": [2.45, 2.15, 1.88, 1.63, 1.17, 0.99, 0.97], "O234–H261": [0.96, 0.96, 0.97, 0.99, 1.27, 1.72, 1.93]}}, "r²SCAN": {"distance_along_it_angstrom": [0.0, 0.44, 0.86, 1.29, 1.72, 2.11, 2.53], "uncorrected_energy_eV": [0.0, 0.04, 0.16, 0.26, 0.55, 0.4, 0.36], "lengths_angstrom": {"Zn54–O96": [2.04, 2.1, 2.35, 2.75, 2.87, 2.93, 3.01], "Zn54–O234": [2.91, 2.76, 2.44, 2.18, 2.11, 2.1, 2.07], "O118–H261": [2.49, 2.16, 1.89, 1.65, 1.17, 1.0, 0.98], "O234–H261": [0.97, 0.97, 0.98, 1.0, 1.28, 1.71, 1.96]}}}, "hydrogen's_vibrations_in_r²SCAN": {"moving_atoms_with_all_others_held": ["H261"], "harmonic_modes_per_cm": {"start": [683, 830, 3615], "top": ["784i", 1278, 1627], "end": [782, 920, 3418]}, "zero_point_energy_to_add_eV": {"barrier": {"H": -0.138, "D": -0.097}, "reverse_barrier": {"H": -0.137, "D": -0.097}, "reaction_energy": {"H": -0.001, "D": 0.0}}}, "rates": {"about": "Estimates as (kT/h) exp(−barrier/kT), with any zero-point term above, and with no entropy or tunnelling. They are for atoms that already lie as at that end, so the supply of a reactant isn't in them. A barrier under 0.15 eV has none, nor has a path with no top between its ends, or an end that is held or that lies over a dip. The isotope ratio is from the harmonic partition functions of the modes above. An error of 0.1 eV is a factor of 18 at 125 °C, and of 6 at 400 °C.", "forward at 125 °C": {"log10_per_second": {"HSE06": 8.1, "HISS": 7.6, "r²SCAN": 7.8}, "spread_in_decades": 0.5, "rate_over_that_with_D_for_every_moving_H": 3.7}, "forward at 400 °C": {"log10_per_second": {"HSE06": 10.3, "HISS": 10.0, "r²SCAN": 10.1}, "spread_in_decades": 0.3, "rate_over_that_with_D_for_every_moving_H": 2.4}}, "electrons_in_HSE06": {"gap of amorphous InGaZnO₄, eV": 2.62, "start": {"iao_charges": {"H261": 0.37, "O118": -0.85, "O234": -0.74}}, "top": {"iao_charges": {"H261": 0.36, "O118": -0.76, "O234": -0.91}}, "end": {"iao_charges": {"H261": 0.38, "O118": -0.71, "O234": -0.95}}}, "ends_in_HSE06": {"start": [{"atom": "H261", "bonds_angstrom": {"O234": 0.962}}, {"atom": "O118", "bonds_angstrom": {"Ga16": 1.837, "Ga6": 1.91, "In25": 2.289}, "bond_angles_degrees": [105.0, 123.1, 129.2]}, {"atom": "O234", "bonds_angstrom": {"H261": 0.962, "Ga6": 2.044, "In35": 2.19, "In27": 2.414}, "bond_angles_degrees": [85.6, 98.9, 101.1, 115.9, 118.3, 137.2]}], "end": [{"atom": "H261", "bonds_angstrom": {"O118": 0.973}}, {"atom": "O118", "bonds_angstrom": {"H261": 0.973, "Ga16": 1.895, "Ga6": 2.141, "In25": 2.366}, "bond_angles_degrees": [80.7, 97.7, 104.6, 107.4, 125.3, 129.3]}, {"atom": "O234", "bonds_angstrom": {"Ga6": 2.003, "Zn54": 2.067, "In35": 2.121, "In27": 2.272}, "bond_angles_degrees": [86.2, 86.4, 95.7, 121.5, 128.7, 130.5]}]}, "near_atoms_in_HSE06_angstrom": {"start": {"H261": [0.46, 0.47, -0.41], "O118": [-1.09, -0.52, 1.2], "O234": [0.02, 0.28, -1.25], "Ga6": [-1.75, -0.5, -0.6], "Zn54": [1.6, 2.57, -0.55], "O240": [-1.96, 1.69, -0.08], "Ga16": [-0.18, -1.94, 1.92], "O203": [-1.29, -2.24, -1.05], "In25": [-1.11, 1.68, 1.85], "In35": [1.76, -0.42, -2.39], "O103": [2.6, 0.86, -0.74], "O245": [0.65, 2.81, 1.14], "O123": [0.5, -3.12, 0.73], "In27": [-1.31, 2.07, -2.17], "O122": [1.57, -1.48, 2.51], "O75": [-2.38, 0.31, -2.3], "O65": [-0.04, 0.76, 3.48], "O81": [0.41, 3.19, -2.02], "O62": [0.24, -1.64, -3.48], "O93": [-3.8, -0.7, -0.27], "O116": [-3.2, 0.76, 2.3], "O260": [-1.36, -2.54, 3.16], "Zn56": [-2.8, -1.19, 2.61], "O96": [3.16, 3.37, -1.61], "Zn52": [5.06, 3.53, -0.13], "In39": [-4.56, 3.12, -3.25], "O204": [5.0, 4.71, -5.06]}, "top, those over 0.1 Å from the start": {"H261": [0.0, 0.0, 0.0], "O118": [-0.59, -0.32, 0.96], "O234": [0.09, 0.43, -1.19], "Ga6": [-1.84, -0.37, -0.67], "Zn54": [1.18, 2.09, -0.51], "Ga16": [-0.12, -1.89, 1.84], "O203": [-1.31, -2.12, -0.99], "O103": [2.71, 0.9, -0.78], "O75": [-2.43, 0.37, -2.38], "O116": [-3.09, 0.69, 2.29], "O260": [-1.39, -2.46, 3.01], "Zn56": [-2.92, -1.23, 2.75], "O96": [3.38, 3.46, -1.78], "Zn52": [4.95, 3.52, -0.37], "In39": [-4.67, 3.22, -3.33], "O204": [5.08, 4.62, -4.91]}, "end, those over 0.1 Å from the start": {"H261": [0.15, -0.22, 0.42], "O118": [-0.56, -0.39, 1.06], "O234": [0.0, 0.5, -1.36], "Ga6": [-1.73, -0.3, -0.74], "Zn54": [1.09, 2.04, -0.52], "Ga16": [-0.11, -1.98, 1.99], "O203": [-1.26, -2.09, -1.01], "In35": [1.64, -0.38, -2.39], "In27": [-1.27, 2.11, -2.33], "O122": [1.6, -1.54, 2.61], "O75": [-2.47, 0.41, -2.41], "O116": [-3.08, 0.68, 2.31], "O260": [-1.43, -2.48, 3.1], "Zn56": [-2.95, -1.23, 2.78], "O96": [3.41, 3.47, -1.82], "Zn52": [4.97, 3.51, -0.4], "In39": [-4.68, 3.22, -3.33], "O204": [5.08, 4.63, -4.91]}}, "run_times": ["r²SCAN relaxation in our DFT code (260 atoms): 120 s on 16 vCPUs (AMD EPYC).", "r²SCAN single point with a search for lower states in our DFT code, 4 runs (260 to 261 atoms): 162 to 314 s each on 32 vCPUs (AMD EPYC, Intel Xeon).", "sketches of the reaction's routes from a model of springs: 4 s on 2 vCPUs (AMD EPYC).", "searches for saddles and their ends with a learned potential, and not DFT (261 atoms): 20 s on one shared H100.", "r²SCAN single point in our DFT code, 2 runs (261 atoms): 64 to 111 s each on 16 vCPUs (AMD EPYC, Intel Xeon).", "r²SCAN relaxation of a reaction's end in our DFT code, 4 runs (261 atoms): 175 to 187 s each on 16 vCPUs (AMD EPYC).", "r²SCAN elastic band in our DFT code (261 atoms): 498 s on 32 vCPUs (AMD EPYC).", "HSE06 relaxation in our DFT code (260 atoms): 395 s on 32 vCPUs (AMD EPYC).", "HSE06 single point with a search for lower states in our DFT code (260 atoms): 70 s on one H100.", "HSE06 relaxation of a reaction's end in our DFT code (261 atoms): 25 s on one H100.", "HSE06 relaxation of a reaction's end in our DFT code (261 atoms): 22 s on one H200.", "HSE06 elastic band in our DFT code (261 atoms): 113 s on one H200.", "HSE06 single point with a search for lower states in our DFT code, 3 runs (261 atoms): 58 to 64 s each on one H200.", "HISS single point with a search for lower states in our DFT code, 3 runs (260 to 261 atoms): 93 to 98 s each on one H200.", "HISS single point with a search for lower states in our DFT code (261 atoms): 113 s on one H100.", "r²SCAN displacements of hydrogen in our DFT code, 3 runs (261 atoms): 252 to 259 s each on 16 vCPUs (AMD EPYC)."]}